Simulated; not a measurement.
{"formula": "TiO2", "space_group": "P2_1/c", "property": "surface energy and band edges", "of": {"face": "(1 0 0)", "termination": "O, with Ti at 1.01 Å beneath it as cut"}, "method": {"name": "r²SCAN on a slab, with HSE06 for the band edges that are marked so", "program": "dft", "known_error": "In our tests on ten faces, ionisation energies were on average 0.4 eV off in HSE06 and 0.8 in r²SCAN, and up to 1.1 and 1.7 too low (MgO), and seven faces' affinities 0.3 and 0.4 eV off on average, and up to 0.9 and 1.2; the surface energy is untested."}, "notes": ["The cut breaks 16.3 Ti–O (1.97 Å) bonds per nm², for the two new faces together.", "The slab is bare and stoichiometric. A learned potential (PET-OMat) chose its cut and starting positions, from which r²SCAN relaxed it, with its middle held. A reconstruction may have been missed.", "The remaining notes are on the crystal's structure and ground state.", "The gap in r²SCAN is typically 20 to 30% too narrow, by our tests."], "structure": {"cell": {"a": 4.804, "b": 4.866, "c": 5.04, "beta": 99.87}, "sites": [["Ti", "4e", 0.223, 0.0545, 0.2855], ["O", "4e", 0.0537, 0.742, 0.5366], ["O", "4e", 0.4365, 0.1777, 0.6477]], "relaxed_in": "r²SCAN", "starting_structure": "a calculated one from the Materials Project", "slab": {"atoms": 60, "thickness_A": 23.7, "surface_cell": {"a": 4.87, "b": 5.04, "gamma": 90.0}}}, "values": {"surface_energy_J_per_m2": 1.33, "ionisation_energy_eV": 7.99, "electron_affinity_eV": 5.29, "ionisation_energy_hse06_eV": 8.75, "electron_affinity_hse06_eV": 4.91, "gap_at_face_eV": 2.7, "tensile_surface_stress_averaged_over_directions_N_per_m": 0.4, "outer_atoms_move_out_from_slab_middle_A": {"O": -0.05}}, "measured": ["Measured on TiO2 (phase not stated): electron affinity 3.9 eV.", "Measured on TiO2 (rutile, P42/mnm): electron affinity 3.9 eV (approximate).", "Measured on TiO2 (phase not stated): electron affinity 4.2 eV (approximate, solar cell photoanode).", "Measured on TiO2 (phase not stated): ionisation energy 7.3 eV.", "Measured on TiO2 (anatase, I41/amd): ionisation energy 7.3 eV (valence band maximum relative to vacuum).", "Measured on TiO2 (rutile, P42/mnm): mean surface energy 2.2 J/m² (calorimetry).", "Measured on TiO2 (rutile, P42/mnm): mean surface energy 2.2 J/m² (anhydrous surface)."], "ground_state": {"method": "r²SCAN", "program": "dft", "energy_above_hull_meV_per_atom": 41, "magnetic_order": "none"}, "notes_on_the_results": {"notes": ["The remaining notes are on the crystal's structure and ground state.", "The crystal lies 41 meV per atom above another structure of this formula, a measured one (COD 7206075) in space group I4_1/amd.", "Another structure of this formula, a measured one (COD 9001681) in space group P4_2/mnm, lies 27 meV per atom below the crystal."]}, "run_times": {"this_property": ["The learned potential PET-OMat, first guess at the structure, which DFT may not use (12 atoms): 12 s on 4 vCPUs (AMD EPYC).", "The learned potential PET-OMat, screening and relaxations of candidate slabs, 4 runs (at most 128 atoms): from 60 s (1 face) to 8.1 min (14 faces) on 16 vCPUs (AMD EPYC), summing to 13 min.", "r²SCAN relaxation in a fixed cell, 6 runs (cell with vacuum): from 17 s (36 atoms, 16 k-points, 6 steps) to 2.3 min (120 atoms, 8 k-points, 8 steps) on 16 vCPUs (AMD EPYC), summing to 5.3 min.", "r²SCAN single point, 7 runs (cell with vacuum): from 10 s (36 atoms, 20 k-points) to 68 s (120 atoms, 12 k-points) on 16 vCPUs (AMD EPYC), summing to 3.5 min.", "r²SCAN single point, 5 runs: from 6 s (12 atoms, 5×5×5 k-mesh) to 18 s (36 atoms, 9 k-points, cell with vacuum) on 4 vCPUs (AMD EPYC), summing to 55 s.", "r²SCAN single point with band energies, 3 runs (cell with vacuum): from 47 s (60 atoms, 20 k-points, bands at 28 k-points) to 4.5 min (120 atoms, 12 k-points, bands at 22 k-points) on 16 vCPUs (AMD EPYC), summing to 6.5 min.", "r²SCAN single point with band energies, 2 runs (12 atoms, bands at 1 k-point): 5 s (90 k-points) and 5 s (64 k-points) on 4 vCPUs (AMD EPYC).", "HSE06 single point with band energies (12 atoms, 90 k-points, bands at 5 k-points): 19 s on 16 vCPUs (AMD EPYC).", "HSE06 single point, 3 runs (cell with vacuum): from 3.0 min (36 atoms, 9 k-points) to 24 min (72 atoms, 6 k-points) on 16 vCPUs (AMD EPYC), summing to 30 min.", "Together these used 16 vCPU-hours.", "These runs were for 3 cuts of its faces together."]}}